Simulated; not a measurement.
{"material": "amorphous SiO₂/largely crystalline HfO₂ with an oxide layer of 50% Ca and 50% Sn", "family": "dipole layers between amorphous silica and largely crystalline hafnia", "design": {"dopant": "Sn", "codopant": "Ca", "share": 50}, "added_cations_1e14_per_cm2": {"Ca": 3.63, "Sn": 3.63}, "method": "Learned potentials made this structure. NEP89 quenched the two films, and PET-MAD relaxed them, and then, with every mass set to 25 u, melted the middle of the stack at 5000 K, held it at 3200 K for 4.5 ps, cooled it to 1400 K in 9 ps and then to 100 K, and relaxed it. r²SCAN at 500 eV (PAW, Γ point, dipole correction) then relaxed it for up to 12 steps, towards 0.12 eV/Å. Atoms tagged 0 stayed where the potentials put them, and those tagged 2 moved as one body. The undoped stacks' and crystalline oxides' values were calculated beforehand in the DFT code, with the same PAW files. A threshold shift is the vacuum step of a blank, which is the same stack with a layer of HfO₂, less this stack's.", "check_against_measurements": "This method missed its check: for six elements, differences between mean shifts were 0.32 V off, where 0.25 was allowed and predicting no change gives 0.44. That supports a large change's direction, and not its size. The other quantities are unchecked. No measured shift was compared for Ca. No measured shift was compared for Sn.", "limits": "There is no silicon channel, gate metal or fixed charge, and the layer was put at the interface by hand. The potentials have no explicit long-range electrostatics. PET-MAD's energies favour large dipoles more than r²SCAN's do, so it probably exaggerates differences between layers. The slab's free faces can set its gap. The melt's height is fixed by an assumed volume for each oxide, which the added thickness mostly repeats.", "note": "This is one small glass. Its step scatters from glass to glass by 0.6 to 1.2 V, depending on the layer, so only the mean of many is a prediction. A state's shares are as the DFT code divides it among the atoms, and another division would give other shares.", "zero_of_the_shifts": "The blank only adds HfO₂ to HfO₂, which should shift nothing, yet its vacuum step lies 0.26 ± 0.05 V from that of the stack with no layer, for an unknown cause. So the zero of these shifts is unsure by about that much, and those from the blank were mostly more negative than the measured ones.", "threshold_shift_of_all_cells_V": {"mean": -0.522, "standard_error": 0.074, "cells": 123, "mean_from_the_stack_with_no_layer": -0.273}, "r2SCAN": {"vacuum_step_hafnia_less_silica_eV": -1.148, "slab_gap_eV": 3.57, "highest_filled_state_shares": {"O": 0.95, "Si": 0.0, "Hf": 0.04, "Ca": 0.01, "Sn": 0.0}, "lowest_empty_state_shares": {"O": 0.56, "Si": 0.02, "Hf": 0.15, "Ca": 0.02, "Sn": 0.25}, "threshold_shift_V": -0.022, "largest_force_left_eV_per_angstrom": 0.107, "dopants": {"Ca": {"effective_coordination_number": 4.88, "oxygen_bond_angstrom": 2.368, "share_of_its_oxygens_on_Si": 0.28, "share_of_its_oxygens_on_Hf": 0.72}, "Sn": {"effective_coordination_number": 4.95, "oxygen_bond_angstrom": 2.034, "share_of_its_oxygens_on_Si": 0.44, "share_of_its_oxygens_on_Hf": 0.44}}, "Si_O_Si_bridges": 43, "oxygens_on_one_Si": 10, "O_O_bonds": 0}, "structure_from_the_learned_potentials": {"cell_angstrom": [10.5, 10.5, 29.0], "elements": "O O O O O Si Si O O O O O O O Si O O Si O O O Si Si Si Si O O Si O O O Si O Si O O O O O O O Si O O O Si O Si O O Si Si O O Si O Si O O Si Si O O O Si O Si O O Si O Si Hf Hf Hf Hf Hf O O O O Hf O O Hf O Hf Hf Hf O O O O Hf O Hf O O O O O O O O O O O O O O O Hf Hf O Hf O Hf O O O Hf O Hf O O O O Hf O Hf O Hf Hf Hf O O O O O O O O O Hf O O Ca O O O Sn O O Sn O Ca O O Ca Sn O Ca O Sn", "tags": "11101111001111100001111010001011000001101101100001000001001011000110000121212121212221212211122211122221221121121221221211112211111121221221221111111111111111111111", "positions_angstrom": [[3.318, 8.185, 12.81], [2.542, 7.595, 10.386], [2.334, 4.529, 10.038], [6.349, 4.383, 5.807], [6.985, 8.974, 9.349], [3.347, 7.062, 11.677], [2.055, 4.415, 11.64], [4.83, 6.464, 11.449], [3.03, 7.819, 6.159], [0.044, 4.913, 8.538], [10.32, 0.245, 10.109], [2.996, 4.575, 15.24], [8.341, 10.003, 11.61], [1.822, 2.331, 14.667], [4.035, 9.52, 13.462], [4.617, 9.996, 6.328], [5.6, 1.878, 5.813], [1.66, 4.864, 8.594], [2.139, 3.711, 7.562], [0.566, 3.884, 11.778], [7.329, 7.545, 11.485], [7.559, 3.48, 10.821], [2.483, 8.896, 9.438], [7.954, 4.515, 6.071], [6.362, 6.354, 10.9], [3.749, 8.804, 8.508], [10.024, 2.492, 7.493], [2.183, 3.877, 5.941], [7.101, 4.98, 11.221], [4.959, 3.397, 7.887], [2.189, 1.301, 12.2], [3.088, 3.288, 14.197], [3.728, 3.622, 5.511], [8.817, 10.15, 6.207], [9.662, 0.844, 5.476], [1.021, 2.878, 5.345], [1.15, 9.013, 8.506], [6.363, 2.78, 10.05], [6.316, 6.458, 9.289], [2.187, 6.271, 7.999], [3.116, 3.681, 12.605], [3.347, 0.792, 11.235], [5.723, 0.973, 8.286], [9.428, 8.381, 9.903], [2.627, 10.204, 10.299], [6.803, 7.678, 8.358], [1.872, 5.429, 5.532], [10.202, 9.527, 8.99], [5.679, 7.827, 7.189], [4.451, 0.02, 12.207], [5.149, 3.364, 6.259], [10.038, 2.383, 5.865], [9.385, 9.998, 7.709], [8.171, 4.303, 7.687], [5.798, 0.552, 6.704], [4.012, 1.859, 10.158], [9.48, 3.697, 8.435], [8.848, 3.365, 5.325], [10.062, 1.299, 12.756], [4.233, 8.568, 6.994], [7.988, 8.759, 10.626], [8.921, 3.339, 9.916], [7.244, 10.468, 6.324], [8.555, 5.945, 5.555], [9.135, 7.288, 6.274], [2.243, 5.965, 12.207], [5.186, 2.271, 9.091], [8.223, 7.359, 7.633], [0.26, 7.228, 6.452], [1.817, 6.752, 6.487], [8.934, 8.699, 5.473], [9.918, 0.024, 11.691], [0.883, 1.422, 23.239], [4.942, 4.763, 19.48], [3.478, 3.172, 22.154], [0.01, 8.278, 19.536], [8.726, 6.672, 22.13], [3.691, 3.172, 20.078], [2.361, 4.921, 21.858], [6.781, 5.27, 18.744], [7.606, 4.923, 21.846], [5.058, 4.626, 15.855], [4.848, 3.176, 23.627], [7.291, 10.166, 23.664], [6.143, 1.42, 23.25], [0.978, 1.331, 18.042], [3.479, 6.674, 22.151], [7.656, 3.333, 18.145], [8.724, 10.172, 22.13], [2.035, 3.17, 23.675], [8.89, 6.748, 19.991], [3.976, 8.883, 17.714], [0.121, 10.013, 15.223], [6.143, 4.922, 23.247], [10.093, 3.172, 23.606], [0.887, 4.919, 23.241], [8.888, 10.193, 20.014], [5.318, 9.083, 14.312], [1.407, 4.493, 18.28], [4.888, 1.428, 21.668], [4.888, 8.422, 21.667], [7.292, 6.672, 23.661], [2.034, 6.672, 23.667], [3.603, 10.114, 20.015], [7.607, 8.421, 21.843], [10.135, 1.425, 21.649], [6.524, 8.038, 18.27], [9.051, 8.749, 17.941], [10.136, 8.426, 21.651], [10.268, 6.646, 17.997], [0.945, 10.098, 19.853], [6.144, 8.419, 23.245], [8.151, 6.684, 18.044], [7.291, 3.173, 23.663], [0.887, 8.423, 23.238], [4.192, 6.66, 19.863], [3.476, 10.175, 22.15], [4.847, 10.175, 23.622], [6.19, 2.905, 19.472], [2.032, 10.173, 23.671], [2.306, 10.288, 18.358], [8.72, 4.788, 17.19], [4.779, 1.488, 19.556], [0.933, 7.099, 15.305], [10.094, 6.673, 23.605], [4.847, 6.674, 23.627], [9.335, 3.261, 19.77], [4.934, 8.511, 19.492], [6.416, 3.171, 16.64], [10.342, 8.366, 16.252], [4.152, 4.536, 17.688], [0.139, 5.223, 19.478], [8.724, 3.173, 22.131], [10.088, 1.287, 19.481], [2.36, 1.424, 21.856], [10.135, 4.92, 21.653], [6.078, 10.342, 19.509], [2.362, 8.426, 21.857], [4.886, 4.927, 21.668], [8.494, 7.129, 15.946], [10.091, 10.178, 23.604], [7.607, 1.421, 21.852], [1.261, 8.674, 17.701], [7.592, 10.105, 18.24], [3.688, 1.258, 17.926], [9.601, 5.393, 13.503], [6.804, 2.301, 14.528], [6.644, 10.075, 16.496], [8.498, 1.414, 18.067], [2.929, 10.124, 14.467], [1.246, 0.478, 13.848], [7.905, 2.828, 12.261], [4.86, 6.666, 16.107], [9.697, 3.349, 13.052], [0.383, 9.471, 12.472], [0.526, 7.216, 13.169], [1.188, 6.777, 20.104], [8.961, 3.167, 14.871], [2.305, 6.292, 17.011], [8.526, 5.216, 15.182], [4.6, 2.847, 14.611], [2.332, 2.918, 17.126], [6.658, 4.9, 14.652], [5.4, 8.55, 16.235]]}, "structure_after_r2SCAN": {"cell_angstrom": [10.5, 10.5, 29.0], "elements": "O O O O O Si Si O O O O O O O Si O O Si O O O Si Si Si Si O O Si O O O Si O Si O O O O O O O Si O O O Si O Si O O Si Si O O Si O Si O O Si Si O O O Si O Si O O Si O Si Hf Hf Hf Hf Hf O O O O Hf O O Hf O Hf Hf Hf O O O O Hf O Hf O O O O O O O O O O O O O O O Hf Hf O Hf O Hf O O O Hf O Hf O O O O Hf O Hf O Hf Hf Hf O O O O O O O O O Hf O O Ca O O O Sn O O Sn O Ca O O Ca Sn O Ca O Sn", "tags": "11101111001111100001111010001011000001101101100001000001001011000110000121212121212221212211122211122221221121121221221211112211111121221221221111111111111111111111", "positions_angstrom": [[3.514, 8.222, 12.812], [2.562, 7.699, 10.449], [2.345, 4.576, 10.022], [6.349, 4.383, 5.807], [6.995, 8.974, 9.352], [3.422, 7.102, 11.68], [2.118, 4.47, 11.624], [4.865, 6.447, 11.404], [3.03, 7.819, 6.159], [0.044, 4.913, 8.538], [10.301, 0.266, 10.082], [3.159, 4.835, 14.982], [8.38, 10.01, 11.621], [2.047, 2.509, 14.585], [4.155, 9.65, 13.309], [4.617, 9.996, 6.328], [5.6, 1.878, 5.813], [1.66, 4.864, 8.594], [2.139, 3.711, 7.562], [0.647, 3.926, 11.834], [7.348, 7.554, 11.477], [7.575, 3.471, 10.817], [2.483, 8.944, 9.43], [7.954, 4.515, 6.071], [6.405, 6.351, 10.892], [3.749, 8.804, 8.508], [10.024, 2.492, 7.493], [2.183, 3.877, 5.941], [7.143, 4.979, 11.202], [4.959, 3.397, 7.887], [2.226, 1.432, 12.086], [3.292, 3.461, 14.073], [3.728, 3.622, 5.511], [8.817, 10.15, 6.207], [9.662, 0.844, 5.476], [1.021, 2.878, 5.345], [1.15, 9.013, 8.506], [6.388, 2.761, 10.046], [6.342, 6.45, 9.28], [2.187, 6.271, 7.999], [3.28, 3.749, 12.465], [3.342, 0.879, 11.105], [5.723, 0.973, 8.286], [9.442, 8.378, 9.905], [2.58, 10.316, 10.182], [6.803, 7.678, 8.358], [1.872, 5.429, 5.532], [10.202, 9.527, 8.99], [5.679, 7.827, 7.189], [4.474, 0.079, 11.995], [5.149, 3.364, 6.259], [10.038, 2.383, 5.865], [9.385, 9.998, 7.709], [8.171, 4.303, 7.687], [5.798, 0.552, 6.704], [3.977, 1.959, 10.06], [9.48, 3.697, 8.435], [8.848, 3.365, 5.325], [10.11, 1.413, 12.692], [4.233, 8.568, 6.994], [8.008, 8.774, 10.631], [8.944, 3.332, 9.918], [7.244, 10.468, 6.324], [8.555, 5.945, 5.555], [9.135, 7.288, 6.274], [2.304, 6.018, 12.199], [5.212, 2.292, 9.071], [8.223, 7.359, 7.633], [0.26, 7.228, 6.452], [1.817, 6.752, 6.487], [8.934, 8.699, 5.473], [9.941, 0.096, 11.683], [0.918, 1.954, 22.99], [5.0, 5.276, 19.246], [3.512, 3.704, 21.906], [0.051, 8.806, 19.31], [8.76, 7.204, 21.882], [3.731, 3.685, 19.825], [2.396, 5.452, 21.61], [6.844, 5.788, 18.523], [7.641, 5.454, 21.598], [5.177, 5.013, 15.625], [4.883, 3.708, 23.379], [7.325, 10.698, 23.416], [6.177, 1.952, 23.002], [1.036, 1.876, 17.828], [3.513, 7.205, 21.903], [7.743, 3.843, 18.003], [8.758, 10.703, 21.881], [2.069, 3.701, 23.427], [8.92, 7.282, 19.739], [4.028, 9.406, 17.475], [0.23, 10.423, 15.173], [6.178, 5.453, 22.999], [10.127, 3.703, 23.357], [0.922, 5.451, 22.992], [8.937, 10.698, 19.756], [5.519, 9.415, 14.122], [1.519, 5.068, 18.076], [4.922, 1.96, 21.42], [4.923, 8.954, 21.419], [7.326, 7.204, 23.413], [2.068, 7.204, 23.419], [3.646, 10.638, 19.763], [7.642, 8.953, 21.595], [10.169, 1.957, 21.401], [6.559, 8.562, 17.965], [9.085, 9.235, 17.684], [10.17, 8.958, 21.402], [10.324, 7.163, 17.775], [0.993, 10.641, 19.622], [6.179, 8.951, 22.997], [8.201, 7.179, 17.799], [7.326, 3.705, 23.415], [0.921, 8.955, 22.99], [4.252, 7.187, 19.576], [3.511, 10.707, 21.902], [4.882, 10.707, 23.374], [6.245, 3.427, 19.28], [2.067, 10.704, 23.423], [2.338, 10.808, 18.112], [8.825, 5.261, 17.031], [4.828, 2.01, 19.319], [1.101, 7.471, 15.143], [10.128, 7.205, 23.357], [4.882, 7.205, 23.379], [9.386, 3.778, 19.539], [4.974, 9.052, 19.254], [6.53, 3.646, 16.469], [10.451, 8.689, 16.072], [4.241, 4.997, 17.459], [0.21, 5.752, 19.241], [8.759, 3.704, 21.882], [10.147, 1.796, 19.245], [2.394, 1.956, 21.607], [10.17, 5.452, 21.404], [6.139, 10.85, 19.257], [2.397, 8.957, 21.609], [4.92, 5.458, 21.42], [8.633, 7.514, 15.702], [10.126, 10.709, 23.356], [7.641, 1.953, 21.604], [1.342, 9.141, 17.533], [7.664, 10.61, 18.004], [3.756, 1.756, 17.684], [9.688, 5.541, 13.385], [6.846, 2.12, 14.793], [6.656, 10.66, 16.251], [8.55, 1.916, 17.83], [3.061, 10.268, 14.316], [1.378, 0.689, 13.755], [7.926, 2.837, 12.254], [4.851, 7.116, 15.977], [9.679, 3.458, 13.022], [0.454, 9.586, 12.457], [0.598, 7.332, 13.025], [1.215, 7.31, 19.905], [8.9, 3.43, 14.831], [2.58, 6.85, 16.87], [8.568, 5.531, 15.018], [4.813, 3.089, 14.504], [2.407, 3.45, 16.942], [6.701, 5.544, 14.49], [5.477, 8.99, 16.058]]}, "run_times": ["melt and quench of 2 cells with the learned potential PET-MAD, 64 runs (164 atoms): 2,916 to 5,098 s each on 4 vCPUs (AMD EPYC, Intel Xeon).", "r²SCAN relaxation, 128 runs (164 atoms): 119 to 1,020 s each on 16 vCPUs (AMD EPYC, Intel Xeon).", "HSE06 single point, 2 runs (164 atoms): 821 to 843 s each on 16 vCPUs (Intel Xeon)."]}